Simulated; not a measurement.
{"defect": "a dangling bond on O, backed by one Si", "passivant": "F", "place": "3.7 Å into the amorphous SiO₂ from interface 1, Si(001) under SiO₂", "stack": "SiO₂ on Si(001)", "series": ["one dangling bond's passivants (at H141, a dangling bond on O, backed by one Si) in a stack of SiO₂ on Si(001), by the passivant", "F on the dangling bonds in a stack of SiO₂ on Si(001)"], "model": "The clean cell has 258 atoms and is 12.2 × 12.2 Å in the plane. It repeats 18 Å of Si and 12 Å of amorphous SiO₂, with no vacuum. In the plane the Si has r²SCAN's lattice constant (a = 5.444 Å). The film is one small, fully bonded network of about 2.3 g/cm³, which stands in for the glass. The channel's atoms with one, two and three bonds to O number 2, 6 and 2 at interface 1, and 4, 5 and 2 at interface 2. The cell is one of 48 networks that were annealed by switching bonds under a model of springs, with six H atoms on chosen sorts of site. The learned potential PET-MAD relaxed the lowest, and r²SCAN chose among eight for a low energy, a clean gap, a small field in the channel and a usual density. The cell was aged until 47 anneals and pushes with PET-MAD proposed nothing that r²SCAN put 0.01 eV lower. r²SCAN then relaxed its atoms and its period. A real interface has many local structures, and this is only one.", "method": "Plane-wave PAW DFT in our DFT code, with waves that fade out about a cutoff of 510 eV and end at 561, the one k-point (¼, ¼, ¼) and 0.01 eV of Gaussian smearing. The meta-GGA r²SCAN and the screened hybrid HSE06 each relaxed all the atoms, at a fixed lattice. The learned potential PET-MAD, which knows no charge, relaxed 10 starts of the bare defect and 38 with the passivant, and proposed their forms. Rough neutral single points, and then the relaxed states' orbitals, suggested which charges could be stable with the Fermi level between about -1.6 and 2.7 eV on HSE06's scale below. No charge past ±4 was tried, nor past ±2 in a cell that differs from the clean one only by an O atom or an added H. r²SCAN relaxed the likeliest forms, and any that were built by rule, with the charge 0 or −1 when bare and 0, −1 or −2 with the passivant. In each charge that the passivated one held, it also relaxed any new form among the lowest two that another learned potential found from those forms and 32 or more distortions. For the passivated defect that search had two rounds, whose starts and forms are counted together, repeats included. The second had more and other distortions, and handed up to twice as many forms to r²SCAN. For the bare neutral, HSE06 also had three starts with the O pushed 0.45 Å aside. HSE06 relaxed the lowest of them, and further starts. Each charge's lowest state was then solved again with a free spin and a search for lower electronic states. A charge counts only if it stays at the defect, and its periodic images are removed by this study's own solution of Komsa and Pasquarello's model for layered dielectrics. The single points are only of the charges that HSE06 holds. So small a cell can't show a shallow level. A layer's band edges are calculated apart, in the same functional on a k-mesh, and lined up by the potential at its inner atoms. They are the bulk material's, and lack a thin layer's confinement, though a monolayer's are those of the lone sheet. A crystal's have r²SCAN's shift from spin–orbit coupling, which nothing else has, and a glass's lie in the tails of its bands. No energy has vibrations or temperature.", "known_errors": "Against 10 measured activation energies of H₂'s reaction with dangling bonds and of the H's loss, with zero-point terms, HSE06 was 0.35 eV off on average (16% of their size). That missed our marks, but beat predicting no change between like cases. The others' mean misses were: HISS 0.36 eV (17%), r²SCAN 0.39 eV (18%). At the Si and Ge of a channel, its barriers counted from H₂ in the gas were on average 0.33 eV too low (21%), and its energies to free an H atom 0.48 eV too high (18%). Some of the measured barriers count from H₂ dissolved in the oxide, which could move that first error by 0.1 eV (6%) either way. Those are all in Si, SiGe, SiC or SiO₂, and no other material's, passivant's or step's energy was checked. r²SCAN's anharmonic X–H stretches were on average 2.6% from 12 measured ones, some of them on free surfaces. That failed our check, as it did no better between like cases than predicting no change. Against 10 measured levels of dangling bonds at Si and SiC under SiO₂, HSE06 was 0.58 eV off on average (28% of the gap). That failed our check, as it did no better between like cases than predicting no change. On Si its +1/0 levels were on average 0.31 eV too low (28%), and its 0/−1 levels 0.13 eV too high (12%). On SiC those of a C adatom over a second-layer C, which may not be the measured centre, were 2.01 eV too high (62%). Against 46 measured levels of main-group defects in bulk crystals, placed in the middle of such stacks' channels, HSE06 gave a value for 43, and was 0.13 eV off on average (7% of the gap). That missed our marks, but beat predicting no change between like cases. Against 24 measured levels of transition metals placed likewise, HSE06 was 0.18 eV off on average (13% of the gap). That passed our check. Against 9 measured levels in insulators, which are less surely assigned, HSE06 gave a value for 7, and was 0.54 eV off on average (8% of the insulator's calculated gap), mostly too low. That missed our marks, but beat predicting no change between like cases. Against 36 measured valence offsets at insulators, HSE06 was 0.73 eV off on average (36% of their size), mostly too low. That missed our marks, but beat predicting no change between like cases. HSE06's isotropic hyperfine couplings were a median of 22% from 9 measured ones. That missed our marks, but beat predicting no change between like cases. This stack's HSE06 barrier for holes from Si into amorphous SiO₂, as a mean over its interfaces, is 0.74 eV (17%) under the median of 4 laboratories' measurements. This stack's HSE06 barrier for electrons from the valence edge of Si into amorphous SiO₂, as a mean over its interfaces, is 0.49 eV (12%) under the median of 2 laboratories' measurements. A 4×4 k-mesh moved r²SCAN's formation energies of seven defects by up to 0.03 eV (about 1%) in a stack on Si that is 12 Å wide, and a Si vacancy's by 0.18 eV (about 5%) in one of 11 Å. The search for forms had one round unless the method says two, and it can miss a lower one, above all in a glass. After one round, a harder search put some charge over 0.1 eV lower in r²SCAN in 18 of 70 random defects, by 0.55 eV on average (19% of those formation energies) and up to 1.3. After two, a third round did so in 8 of 50 others, by 0.47 eV on average (23% of those formation energies) and up to 1.0. A state with fewer than two unpaired electrons had our DFT code's light search for lower electronic states, and its standard one lowered none of 180 such states. In 139 defects, VASP's r²SCAN levels on the same structures differed by 0.02 eV on average (0.8% of the first layer's HSE06 gap). In 73 cases drawn at random, a wider search from another seed found a passivated form over 0.1 eV lower in r²SCAN for 21, by up to 3.44 eV (74% of its binding energy). In 69 cases, VASP's r²SCAN binding energy on the same structures differed by 0.03 eV on average (0.5%).", "notes": ["The stack was built round an H atom at this site, so a larger passivant may have less room than one that was there as the insulator grew.", "In each charge the search preferred forms in which the passivant stays as a cap on that atom. One with other bonds can be lower.", "In HSE06's charge −1 the passivant has left the defect's own atoms, and bonds to Si165.", "In HSE06's charge −2 the passivant has left the defect's own atoms, and bonds to Si165.", "The lone interstitial: In HSE06's charge −1 it brings the new bond Si138–F259.", "Where a charge has rebonded, that goes into its binding and reaction energies too.", "At a level outside the gap of Si, one of the two charges would in time give its carrier to those bands. It stays at the defect here, since this thin cell's gap is wider or its own atoms hold it.", "Bare: The defect may have further levels in its own layer's wider gap, since a charge whose orbital lies in the bands of Si can't be kept on it here.", "With the passivant: In HSE06's charge −1 and −2 every held start rebonded, so that the defect left the site at which it was made, or spread into the glass. A level to a charge that stayed includes that rearrangement, which needn't be undone when the carrier returns.", "With the passivant: The defect may have further levels in its own layer's wider gap, since a charge whose orbital lies in the bands of Si can't be kept on it here.", "Bare: In a separate study, in a cell of twice the area, charge 0 didn't stay at the defect or gave no result, so it may be bound only by the small cell."], "conventions": "Edges, levels and orbitals count from each functional's own valence edge of Si, where that layer comes nearest to the bare defect, though a lone interstitial inside that layer counts from the edge at its own place. A built-in field makes that edge vary with depth, which moves any energy that changes the charge. A binding energy is what it takes to remove the passivant, and a reaction energy is negative where passivation gives energy off. An energy at an edge or at mid-gap has the Fermi level there in Si, and each defect in its lowest held charge. Atoms keep their numbers in the clean stack, added ones follow those, and z runs across the layers. Each near atom is at its periodic image nearest the defect, so a bond may cross the cell's edge. An IAO charge is an atom's charge in our DFT code's intrinsic atomic orbitals.", "band_edges_eV": {"HSE06": {"Si": {"valence": 0.0, "conduction": 1.13}, "amorphous SiO₂": {"valence": -3.67, "conduction": 3.81}}, "HISS": {"Si": {"valence": 0.0, "conduction": 1.41}, "amorphous SiO₂": {"valence": -4.17, "conduction": 4.38}}, "TASK": {"Si": {"valence": 0.0, "conduction": 1.0}, "amorphous SiO₂": {"valence": -3.46, "conduction": 5.04}}, "r²SCAN": {"Si": {"valence": 0.0, "conduction": 0.76}, "amorphous SiO₂": {"valence": -3.08, "conduction": 3.29}}, "G₀W₀ from HSE06, in the bulk crystal, on HSE06's scale, with no like correction to the defect's levels": {"known_error": "G₀W₀'s edges aren't shown to be better than the hybrids'. It has no vertex terms or vibrations, its gap of Si is 1.41 eV, or 26% over the 1.12 measured at room temperature, and a start from r²SCAN made seven crystals' gaps 6 to 15% narrower.", "Si": {"valence": -0.55, "conduction": 0.86}}}, "binding_energy_eV": {"against a free F atom": {"with both in charge 0": {"HSE06": 1.9, "HISS": 1.72}, "with both in charge −1": {"HSE06": 1.84, "HISS": 1.87, "r²SCAN": 2.11}, "at the valence edge": {"HSE06": 1.84, "HISS": 1.87, "r²SCAN": 2.11}, "at mid-gap": {"HSE06": 1.86, "HISS": 1.87, "r²SCAN": 2.23}, "at the conduction edge": {"HSE06": 2.42, "HISS": 2.47, "r²SCAN": 2.6}}, "against interstitial F, as found at one place 4.3 Å into the amorphous SiO₂": {"at the valence edge, where HSE06 gives that the charge −1": {"HSE06": -0.51, "r²SCAN": -0.79}}}, "reaction_energy_at_mid-gap_eV": {"exchanging atoms with F₂ molecules": {"HSE06": -1.08, "HISS": -1.22, "r²SCAN": -1.37}, "from HF, giving off 1/2 H₂": {"HSE06": 1.82, "HISS": 1.82, "r²SCAN": 1.45}}, "effect on the gap of Si": {"bare, it has the charge −1 across the gap, as a fixed charge or an ionised acceptor; with the passivant, it has a deep level in the gap, with a charge that has rebonded": ["HSE06", "HISS", "TASK", "r²SCAN"]}, "lowest_held_charges_as_the_Fermi_level_rises_through_that_gap": {"bare": {"HSE06": ["−1"], "HISS": ["−1"], "TASK": ["−1"], "r²SCAN": ["−1"]}, "passivated": {"HSE06": ["−1", "−2"], "HISS": ["−1", "−2"], "TASK": ["−1", "−2"], "r²SCAN": ["−1", "−2"]}}, "charge_transition_levels_eV": {"bare": {"0/−1": {"HSE06": -0.79, "HISS": -0.53, "TASK": -0.93}}, "passivated": {"0/−1": {"HSE06": -0.74, "HISS": -0.68, "TASK": -1.44, "r²SCAN": -1.2}, "−1/−2": {"HSE06": 0.55, "HISS": 0.8, "TASK": 0.39, "r²SCAN": 0.26}}}, "agreement_of_the_functionals": {"spread_of_the_binding_energy_at_mid-gap": "0.37 eV, or 20% of HSE06's binding energy", "all_give_the_reaction_with_the_elements_one_sign": true}, "bare_at_mid-gap_in_HSE06": [{"charge": "−1", "net_spin_moment_mu_B": 0, "atoms": [{"atom": "O140", "bonds_angstrom": {"Si165": 1.584, "Si149": 1.814}, "bond_angles_degrees": [138.7], "iao_charge": -0.94, "iao_charge_in_the_clean_stack": -0.85}], "new_bonds_angstrom": {"O140–Si149": 1.81}, "largest_move_of_a_host_atom_angstrom": {"within 5 Å": 1.25, "beyond": 0.64}, "included_correction_for_periodic_images_eV": 0.16}], "passivated_in_HSE06": [{"charge": "0", "net_spin_moment_mu_B": 0, "atoms": [{"atom": "F259", "bonds_angstrom": {"O140": 1.417}, "iao_charge": -0.13}, {"atom": "O140", "bonds_angstrom": {"F259": 1.417, "Si165": 1.67}, "bond_angles_degrees": [102.3], "iao_charge": -0.37, "iao_charge_in_the_clean_stack": -0.85}], "new_bonds_angstrom": {"O140–F259": 1.42}, "largest_move_of_a_host_atom_angstrom": {"within 5 Å": 0.35, "beyond": 0.05}, "included_correction_for_periodic_images_eV": 0.0}, {"charge": "−1", "net_spin_moment_mu_B": 1, "atoms": [{"atom": "F259", "bonds_angstrom": {"Si165": 1.657}, "iao_charge": -0.59}, {"atom": "O140", "bonds_angstrom": {"Si165": 1.664}, "iao_charge": -0.56, "iao_charge_in_the_clean_stack": -0.85}], "new_bonds_angstrom": {"Si165–F259": 1.66}, "largest_move_of_a_host_atom_angstrom": {"within 5 Å": 1.03, "beyond": 0.08}, "hirshfeld_spins": {"O140": 0.82}, "hyperfine_couplings_MHz": [{"atom": "O140", "isotope": "O-17", "isotropic": -43.6, "principal_values": [-314.7, 90.6, 93.3]}, {"atom": "F259", "isotope": "F-19", "isotropic": 76.2, "principal_values": [-7.8, -7.4, 243.7]}, {"atom": "O200", "isotope": "O-17", "isotropic": -19.6, "principal_values": [-61.3, 1.3, 1.4]}, {"atom": "Si165", "isotope": "Si-29", "isotropic": 44.1, "principal_values": [42.2, 44.8, 45.3]}], "localised_orbitals": [{"eV": -3.0, "spin": "up", "filling": 1.0, "share_on_the_near_atoms": 0.65, "largest_shares": {"O243": 0.17, "F259": 0.16, "O225": 0.11, "O200": 0.08}}, {"eV": -2.65, "spin": "up", "filling": 1.0, "share_on_the_near_atoms": 0.37, "largest_shares": {"O140": 0.2, "O243": 0.07, "F259": 0.04}}, {"eV": -2.38, "spin": "down", "filling": 1.0, "share_on_the_near_atoms": 0.76, "largest_shares": {"O200": 0.28, "O243": 0.17, "O140": 0.15, "F259": 0.06}}], "included_correction_for_periodic_images_eV": 0.17}, {"charge": "−2", "net_spin_moment_mu_B": 0, "atoms": [{"atom": "F259", "bonds_angstrom": {"Si165": 1.669}, "iao_charge": -0.61}, {"atom": "O140", "bonds_angstrom": {"Si165": 1.651, "Si149": 1.703}, "bond_angles_degrees": [140.1], "iao_charge": -0.95, "iao_charge_in_the_clean_stack": -0.85}], "new_bonds_angstrom": {"O140–Si149": 1.7, "Si165–F259": 1.67}, "largest_move_of_a_host_atom_angstrom": {"within 5 Å": 1.54, "beyond": 0.55}, "localised_orbitals": [{"eV": -0.26, "spin": "both", "filling": 1.0, "share_on_the_near_atoms": 0.81, "largest_shares": {"O140": 0.48, "O200": 0.13}}], "included_correction_for_periodic_images_eV": 0.63, "near_atoms_angstrom": {"F259": [-0.26, -0.04, -0.92], "Si165": [-0.56, -1.4, 0.0], "O140": [1.01, -1.48, 0.52], "O243": [-1.84, -0.59, 0.74], "H139": [0.76, 2.27, -0.84], "O225": [-1.16, -2.23, -1.35], "O200": [-0.96, -2.82, 1.0], "Si149": [2.54, -1.98, -0.03], "O251": [2.05, -1.87, -1.64], "O252": [3.36, -0.69, 0.65], "Si138": [2.01, 2.91, -0.46], "O241": [3.08, 1.88, 0.15], "O183": [1.46, -0.01, -3.52], "O223": [-2.59, 0.86, 2.71], "O212": [-0.59, -1.72, 3.43], "O197": [-2.44, -0.57, -3.13], "Si167": [3.79, 0.77, 1.08], "Si142": [-0.6, -3.07, 2.51], "O193": [2.44, -3.46, 0.74]}}], "run_times": ["r²SCAN relaxation in our DFT code, 14 runs (257 to 259 atoms): 63 to 567 s each on 16 vCPUs (AMD EPYC, AMD EPYC 9755, Intel Xeon, Intel Xeon 6975P-C, Intel Xeon Platinum 8259CL).", "search of the defect's forms with the learned potential PET-MAD, 5 runs (257 to 259 atoms): 249 to 619 s each on 16 vCPUs (AMD EPYC, Intel Xeon).", "r²SCAN single point with a search for lower states in our DFT code, 2 runs (257 to 258 atoms): 119 to 138 s each on 16 vCPUs (AMD EPYC).", "r²SCAN rough single points on the proposed forms in our DFT code, 7 runs (257 to 259 atoms): 21 to 285 s each on 16 vCPUs (AMD EPYC, Intel Xeon, Intel Xeon 6975P-C).", "HSE06 relaxation in our DFT code, 9 runs (257 to 259 atoms): 16 to 125 s each on one H100.", "HSE06 single point with a search for lower states in our DFT code, 2 runs (257 to 258 atoms): 33 to 34 s each on one H200.", "HSE06 relaxation in our DFT code, 3 runs (257 atoms): 16 to 136 s each on one H200.", "HSE06 single point with a search for lower states in our DFT code, 5 runs (257 to 259 atoms): 34 to 68 s each on one H100.", "HISS single point with a search for lower states in our DFT code, 4 runs (257 to 258 atoms): 51 to 69 s each on one H100.", "HISS single point with a search for lower states in our DFT code, 2 runs (257 to 258 atoms): 53 to 60 s each on one H200.", "TASK single point with a search for lower states in our DFT code, 4 runs (257 to 258 atoms): 12 to 35 s each on one H100.", "TASK single point with a search for lower states in our DFT code (258 atoms): 103 s on 16 vCPUs (AMD EPYC).", "TASK single point with a search for lower states in our DFT code (257 atoms): 11 s on one H200.", "r²SCAN relaxation in our DFT code (258 atoms): 17 s on one H200.", "r²SCAN relaxation in our DFT code, 8 runs (258 to 259 atoms): 11 to 27 s each on one H100.", "relaxations with a learned potential, and not DFT, 8 runs (258 to 259 atoms): 6 to 14 s each on one shared H100.", "r²SCAN single point with a search for lower states in our DFT code, 4 runs (258 to 259 atoms): 12 to 13 s each on one H100."]}